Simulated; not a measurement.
{"formula": "LaY2ScO", "space_group": "P4/mmm", "property": "orbital make-up of the electronic states", "method": {"name": "r²SCAN, with Löwdin's projections of the states", "program": "our DFT code", "known_error": "In our tests on 61 crystals, our DFT code and VASP agreed within 0.05 eV on a centre and 1 point on a share nine times in ten, but another choice of orbitals often changes a share by 10 to 60% of itself, and typically moves a centre by 0.1 eV, or by 0.3 for an early metal's d and 0.7 for a metal's p."}, "notes": ["Our DFT code projects the states on free atoms' orbitals, made orthogonal by Löwdin's method, and our own script averages over energy, so counts and shares are approximate.", "A shell's centre is the mean energy of the middle 80% of its filled states, over all its element's atoms, and its marks are the means around their 10% and 90% points. Its count includes its share of the bonds, so a formally empty shell has one too.", "What a shell has below the lowest energy that is counted, as in the 2s bands of N, O and F, is left out, so its count can be short.", "Energies are from the Fermi level, and states are counted down to −12 eV. A shell may have gaps between its marks, so its centre is a mean and needn't be a level. Weight in a distant band can pull a mark far out, and the centre too.", "Densities of states are of both spins, and are converged to about 5%, except beside narrow peaks and in dips. Those at the Fermi level are averaged over about 0.1 eV, so beside a steep edge they take in its tail.", "The rest of the states lies in shells that aren't named, such as most elements' outer s, or in no orbital, as between the atoms. Most metals' empty p shells aren't projected on, so their neighbours' counts and shares take in part of that weight.", "The d shells of La, Y and Sc are wide enough to take in part of the neighbours' states, so their weight in the filled states and at the Fermi level can be too high.", "The f shell of La is empty in the free atom, so its count is mixed in from other states, and its weight in the filled states and at the Fermi level depends much on the projection.", "The remaining notes are on the crystal's structure and ground state.", "r²SCAN can give a metal moments that are too large, or that the real one lacks, and can choose the wrong order."], "caution": "The crystal's structure or ground state is in some doubt; see the notes after the results.", "structure": {"cell": {"a": 4.801, "c": 5.322}, "sites": [["La", "1a", 0, 0, 0], ["Y", "2e", 0, 0.5, 0.5], ["Sc", "1c", 0.5, 0.5, 0], ["O", "1b", 0, 0, 0.5]], "relaxed_in": "r²SCAN", "starting_structure": "a calculated one from the Alexandria database"}, "values": {"filled_shells": {"La 5d": {"electrons_per_atom": 2.5, "centre_eV": -1.09, "lower_mark_eV": -4.0, "upper_mark_eV": -0.2}, "La 4f": {"electrons_per_atom": 0.1, "centre_eV": -1.33, "lower_mark_eV": -5.2, "upper_mark_eV": -0.1}, "Y 4d": {"electrons_per_atom": 1.9, "centre_eV": -1.35, "lower_mark_eV": -5.1, "upper_mark_eV": -0.2}, "Sc 3d": {"electrons_per_atom": 1.6, "centre_eV": -0.65, "lower_mark_eV": -1.5, "upper_mark_eV": -0.1}, "O 2p": {"electrons_per_atom": 4.9, "centre_eV": -5.4, "lower_mark_eV": -6.1, "upper_mark_eV": -4.7}}, "states_at_the_fermi_level_per_eV_per_atom": 0.87, "mean_states_per_eV_per_atom_in_ranges_from_the_fermi_level": {"−1.5 to 0 eV": 0.95, "−0.3 to 0 eV": 1.1, "0 to 0.3 eV": 0.88, "0 to 1.5 eV": 0.95}, "shares_at_the_fermi_level_percent": {"Y 4d": 34, "Sc 3d": 27, "La 5d": 25, "La 4f": 2, "O 2p": 1, "the rest": 11}, "states_at_the_fermi_level_per_eV_per_atom_of_its_element": {"La 5d": 1.11, "La 4f": 0.096, "Y 4d": 0.73, "Sc 3d": 1.17, "O 2p": 0.037}}, "ground_state": {"method": "r²SCAN", "program": "our DFT code", "energy_above_hull_meV_per_atom": 82, "magnetic_order": "antiferromagnetic"}, "notes_on_the_results": {"notes": ["Within 1.5 eV of the Fermi level the density of states, per eV and atom and averaged over about 0.1 eV, is highest (1.28) at +1.10 eV. Within 1.5 eV of the Fermi level it is lowest (0.65) at the lower end of that range.", "The remaining notes are on the crystal's structure and ground state.", "In its magnetic order, a distortion strains the crystal by up to 1.1%, which is averaged out in the structure that is given."]}, "run_times": {"this_property": ["Our DFT code, r²SCAN single point with density of states (10 atoms, 200 k-points, 1,134-point k-mesh for the density of states, spin-polarised): 58 s on 16 vCPUs (Intel Xeon)."]}}